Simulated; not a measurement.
{"formula": "Ba4CaS5", "space_group": "R-3m", "property": "infrared spectrum", "method": {"name": "r²SCAN+rVV10, from the harmonic vibrations at Γ and the Born charges, with the response to a field in r²SCAN", "program": "dft", "known_error": "In our tests of r²SCAN on 200 measured infrared and Raman lines of 41 crystals, half of the frequencies were within 1.6% and nine in ten within 7%, soft ones worst, but no intensity was compared with a measurement."}, "notes": ["By symmetry, the optical modes are 4A1g + 4Eg, seen in Raman spectra alone; and 5A2u + 5Eu, seen in infrared spectra alone.", "Only a few kinds of bond are examined in naming a mode's motion, so it may also stretch others.", "The lines are at their harmonic, transverse frequencies. Stability away from Γ wasn't calculated. Intensities are areas, averaged over directions and for a mole of the formula as it's written. A relative one has the largest as 100, and is null where symmetry forbids the line. Brackets give the direction of the field that is absorbed. Only the main shares of the kinetic energy are given.", "The remaining notes are on the crystal's structure and ground state.", "The gap in r²SCAN+rVV10 is typically 20 to 30% too narrow, by our tests."], "values": {"infrared_active_lines": 10, "strongest_line_cm-1": 160, "its_intensity_km_per_mol": 1904, "total_intensity_km_per_mol": 3912, "highest_polar_longitudinal_frequency_cm-1": 287, "lines": [{"frequency_cm-1": 48, "symmetry": "Eg", "relative_intensity": null, "raman_active": true, "kinetic_energy": "Ba 88%"}, {"frequency_cm-1": 54, "symmetry": "Eu (⊥ c)", "relative_intensity": 0, "raman_active": false, "kinetic_energy": "Ba 77%"}, {"frequency_cm-1": 74, "symmetry": "A1g", "relative_intensity": null, "raman_active": true, "kinetic_energy": "Ba 84%, S 16%"}, {"frequency_cm-1": 75, "symmetry": "Eg", "relative_intensity": null, "raman_active": true, "kinetic_energy": "Ba 98%"}, {"frequency_cm-1": 85, "symmetry": "A2u (∥ c)", "relative_intensity": 0, "raman_active": false, "kinetic_energy": "Ba 68%, S 21%"}, {"frequency_cm-1": 101, "symmetry": "Eu (⊥ c)", "relative_intensity": 0, "raman_active": false, "kinetic_energy": "Ca 55%, Ba 28%, S 17%"}, {"frequency_cm-1": 132, "symmetry": "A1g", "relative_intensity": null, "raman_active": true, "kinetic_energy": "Ba 95%"}, {"frequency_cm-1": 152, "symmetry": "A2u (∥ c)", "relative_intensity": 36, "raman_active": false, "kinetic_energy": "S 59%, Ba 34%", "motion": "stretches Ba–S"}, {"frequency_cm-1": 160, "symmetry": "Eu (⊥ c)", "relative_intensity": 100, "raman_active": false, "kinetic_energy": "S 82%, Ba 16%", "motion": "stretches Ba–S"}, {"frequency_cm-1": 165, "symmetry": "Eg", "relative_intensity": null, "raman_active": true, "kinetic_energy": "S 88%", "motion": "stretches Ba–S"}, {"frequency_cm-1": 171, "symmetry": "Eu (⊥ c)", "relative_intensity": 11, "raman_active": false, "kinetic_energy": "S 91%", "motion": "stretches Ba–S"}, {"frequency_cm-1": 176, "symmetry": "Eg", "relative_intensity": null, "raman_active": true, "kinetic_energy": "S 98%"}, {"frequency_cm-1": 178, "symmetry": "Eu (⊥ c)", "relative_intensity": 25, "raman_active": false, "kinetic_energy": "S 75%, Ca 25%", "motion": "stretches Ca–S and Ba–S"}, {"frequency_cm-1": 182, "symmetry": "A2u (∥ c)", "relative_intensity": 31, "raman_active": false, "kinetic_energy": "S 47%, Ca 40%"}, {"frequency_cm-1": 241, "symmetry": "A1g", "relative_intensity": null, "raman_active": true, "kinetic_energy": "S 95%", "motion": "stretches Ba–S"}, {"frequency_cm-1": 248, "symmetry": "A2u (∥ c)", "relative_intensity": 0, "raman_active": false, "kinetic_energy": "S 92%", "motion": "stretches Ba–S"}, {"frequency_cm-1": 261, "symmetry": "A1g", "relative_intensity": null, "raman_active": true, "kinetic_energy": "S 84%, Ba 16%", "motion": "stretches Ba–S"}, {"frequency_cm-1": 279, "symmetry": "A2u (∥ c)", "relative_intensity": 0, "raman_active": false, "kinetic_energy": "S 60%, Ca 36%"}]}, "structure": {"cell": {"a": 4.413, "c": 54.338}, "sites": [["Ba", "6c", 0, 0, 0.2014], ["Ba", "6c", 0, 0, 0.3959], ["Ca", "3a", 0, 0, 0], ["S", "3b", 0, 0, 0.5], ["S", "6c", 0, 0, 0.0973], ["S", "6c", 0, 0, 0.3054]], "relaxed_in": "r²SCAN+rVV10", "starting_structure": "a calculated one from the Alexandria database"}, "ground_state": {"method": "r²SCAN+rVV10", "program": "dft", "energy_above_hull_meV_per_atom": 33, "magnetic_order": "none"}, "notes_on_the_results": {"notes": ["The Born charges, as means over directions and each element's atoms, are 2.58 for Ba, 2.37 for Ca and −2.54 for S."]}, "run_times": {"this_property": ["r²SCAN+rVV10 finite-difference Γ-point phonons with their ground state (10 atoms, 64 k-points): 40 s on 16 vCPUs (Intel Xeon).", "r²SCAN DFPT permittivity and Born charges with their ground state (10 atoms, 64 k-points, further k-points of its own for the field's response): 22 s on 16 vCPUs (Intel Xeon).", "Together these used 17 vCPU-minutes."]}}